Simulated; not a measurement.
{"formula": "Ti6Ir7Ga16", "space_group": "Fm-3m", "property": "relaxed structure and formation energy", "method": {"name": "r²SCAN", "program": "dft", "known_error": "On alloys and other crystals with few anions or none in our tests, it missed measured formation enthalpies by 0.05 eV per atom and volumes by 1.5% on average. Its competing phases and elements may have used one too. Put on one zero, their energies agreed within 0.13 meV per atom in nine of ten, but about one magnetic run in fifty ended in another state."}, "notes": ["The values with spin–orbit coupling rest on a further run, with no atom moved. All the others leave it out.", "The hull is built from a list of measured and predicted phases of these elements, in the same method. Most of those were relaxed by a learned potential and then loosely by DFT, which in a few left the potential's cell as it was.", "In our tests the cohesive energies of 22 transition metals missed by 0.4 eV per atom on average, and a compound carries its elements' errors in proportion.", "The states at the Fermi level are averaged over about 0.1 eV.", "A label such as Ir1 counts that element's sites, in the structure's order.", "The formation energy is relative to ω-Ti (lower in r²SCAN than its usual form), fcc Ir and α-Ga.", "Our list of phases has no other structure of this formula, so none was compared."], "values": {"formation_energy_eV_per_atom": -0.553, "energy_above_hull_meV_per_atom": 74, "cohesive_energy_eV_per_atom": 4.81, "band_gap_eV": 0.0, "states_at_fermi_level_per_eV_per_atom": 0.41, "unenhanced_sommerfeld_coefficient_mJ_per_K2_per_mol_of_atoms": 0.96, "density_g_per_cm3": 10.24, "volume_Å3_per_atom": 15.37, "magnetic_order": "none", "formation_energy_with_spin_orbit_eV_per_atom": -0.546, "band_gap_with_spin_orbit_eV": 0.0, "states_at_fermi_level_with_spin_orbit_per_eV_per_atom": 0.43, "dimensions_of_bonding": 3, "is_polar": false, "nearest_neighbours_Å": {"Ir–Ga": 2.5, "Ti–Ga": 2.62}, "neighbours": {"Ti": "8 Ga (4 at 2.62 and 4 at 3.15 Å), 4 Ir at 3.14 Å and 4 Ti at 3.15 Å", "Ir1": "8 Ga at 2.57 Å [cube]", "Ir2": "8 Ga (4 at 2.50 and 4 at 2.64 Å) and 4 Ti at 3.14 Å [distorted icosahedron]", "Ga1": "4 Ir (1 at 2.57 and 3 at 2.64 Å), 6 Ga (3 at 2.79 and 3 at 2.97 Å) and 3 Ti at 3.15 Å", "Ga2": "3 Ir at 2.50 Å, 3 Ti at 2.62 Å and 3 Ga at 2.79 Å"}, "lowest_mixture_of_other_formulas": [{"formula": "TiIrGa", "space_group": "P-62m", "share_of_atoms": 0.432, "formation_energy_eV_per_atom": -0.865, "structure_is_from": "Alexandria"}, {"formula": "Ir4Ga9", "space_group": "I4_1/acd", "share_of_atoms": 0.316, "formation_energy_eV_per_atom": -0.486, "structure_is_by_analogy": true}, {"formula": "TiGa3", "space_group": "I4/mmm", "share_of_atoms": 0.252, "formation_energy_eV_per_atom": -0.397, "structure_is_from": "the Materials Project"}], "energy_above_that_mixture_meV_per_atom": 74}, "structure": {"cell": {"a": 12.125}, "sites": [["Ti", "24e", 0.3164, 0, 0], ["Ir", "4a", 0, 0, 0], ["Ir", "24d", 0, 0.25, 0.25], ["Ga", "32f", 0.1224, 0.1224, 0.1224], ["Ga", "32f", 0.3491, 0.3491, 0.3491]], "relaxed_in": "r²SCAN", "before_relaxation": {"source": "a calculated one from the Materials Project", "space_group": "Fm-3m", "cell": {"a": 12.211}, "sites": [["Ti", "24e", 0.3038, 0, 0], ["Ir", "4a", 0, 0, 0], ["Ir", "24d", 0, 0.25, 0.25], ["Ga", "32f", 0.1232, 0.1232, 0.1232], ["Ga", "32f", 0.3532, 0.3532, 0.3532]]}}, "notes_on_the_results": {"notes": ["DFT reaches this structure both by itself and after a learned potential has taken the relaxation's first steps. No distortion of lower symmetry was looked for, except any that an order of spins or orbitals brings, so the crystal may be unstable against one.", "The relaxed crystal is itself among the listed phases, one from the Materials Project, and the Materials Project or the COD lists a sample in its space group.", "No lower state came from starting with parallel or opposed spins."]}, "run_times": {"relaxation_and_ground_state": ["The learned potential PET-MAD, first guess at the structure, which DFT may not use (29 atoms): 12 s on 4 vCPUs (AMD EPYC).", "r²SCAN single point, 6 runs (29 atoms): from 16 s (4×4×4 k-mesh, light settings) to 43 s (4×4×4 k-mesh, spin-polarised, light settings) on 4 vCPUs (AMD EPYC), summing to 2.7 min.", "r²SCAN single point, 6 runs: from 13 s (29 atoms, 6×6×6 k-mesh) to 70 s (58 atoms, 32 k-points, spin-polarised, light settings) on 16 vCPUs, summing to 4.3 min.", "r²SCAN relaxation, 2 runs (29 atoms, 5 steps): 16 s (4×4×4 k-mesh) and 17 s (5×5×5 k-mesh) on 16 vCPUs (AMD EPYC).", "r²SCAN single point with band energies (29 atoms, 5×5×5 k-mesh, bands at 29 k-points): 50 s on 16 vCPUs (Intel Xeon).", "r²SCAN single point with density of states (29 atoms, 4×4×4 k-mesh, 8×8×8 k-mesh for the density of states): 16 s on 16 vCPUs (AMD EPYC).", "r²SCAN+SOC single point with density of states (29 atoms, 4×4×4 k-mesh, 8×8×8 k-mesh for the density of states): 50 s on 16 vCPUs (AMD EPYC).", "Together these used 2.0 vCPU-hours."]}}